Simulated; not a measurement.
{"material": "amorphous Ga₂₈Se₇₂", "nominal_atomic_percent": {"Ga": 28.0, "Se": 72.0}, "how_its_cells_were_made": "A learned potential (a NEP) cooled 6 melts of about 100 atoms (starting temperature 1200 K) at 0.7 K/ps, under 0.3 GPa, and another, PET-MAD, annealed them. VASP, in r²SCAN+rVV10 without spin, then relaxed each glass's atoms and volume at 0 K. The melts were cooled under a load, which was chosen to bring six trial glasses near their measured densities. So fast a quench leaves more disorder than a real glass has, and the composition may really crystallise or unmix.", "cell": "Number 2 of 6. One cell's values scatter about the glass's.", "atoms_in_the_cell": {"Ga": 28, "Se": 72}, "structure": {"method": "A learned potential's quench, last relaxed in r²SCAN+rVV10 by our DFT code.", "cubic_cell_side_angstrom": 14.054, "positions_angstrom": {"Ga": [[10.39, 13.42, 9.64], [5.39, 3.76, 13.51], [12.47, 4.51, 8.52], [11.5, 10.24, 8.06], [4.2, 5.29, 2.27], [7.46, 5.19, 2.16], [0.3, 11.78, 2.55], [4.66, 8.55, 7.2], [10.71, 10.31, 11.68], [5.33, 12.17, 6.83], [8.83, 4.69, 9.01], [3.11, 12.99, 12.06], [0.57, 4.09, 5.8], [2.78, 6.75, 4.68], [11.15, 10.06, 4.16], [12.72, 8.38, 1.73], [4.11, 10.94, 0.64], [13.87, 1.3, 2.71], [10.85, 4.32, 2.81], [0.98, 10.37, 14.04], [8.17, 2.38, 1.17], [8.11, 9.88, 6.33], [8.77, 2.29, 11.67], [8.33, 12.09, 4.36], [11.41, 7.15, 10.59], [6.06, 10.01, 9.78], [12.92, 1.55, 7.7], [0.76, 4.88, 2.19]], "Se": [[5.25, 12.98, 0.63], [9.77, 8.17, 11.92], [3.41, 7.83, 10.43], [11.51, 13.69, 11.8], [4.87, 13.91, 3.8], [9.43, 4.45, 0.83], [5.05, 13.41, 10.63], [7.08, 8.54, 8.0], [0.61, 5.57, 11.19], [4.16, 10.66, 8.38], [13.55, 12.22, 0.38], [9.61, 4.81, 4.78], [1.23, 3.06, 3.7], [4.34, 4.44, 11.48], [6.9, 1.8, 13.24], [4.19, 11.88, 4.71], [6.89, 5.32, 7.83], [5.49, 9.15, 1.39], [3.98, 8.8, 4.97], [8.2, 6.51, 3.97], [12.99, 8.87, 9.54], [4.46, 0.21, 7.63], [2.9, 10.58, 12.52], [0.45, 5.78, 8.84], [6.46, 3.04, 2.74], [1.52, 3.52, 0.2], [12.45, 5.42, 11.91], [13.87, 8.31, 13.78], [9.31, 2.34, 7.96], [10.29, 8.72, 2.19], [12.32, 3.46, 6.26], [10.11, 11.95, 13.31], [2.27, 6.74, 2.14], [5.96, 3.2, 8.04], [9.73, 11.09, 9.5], [12.35, 2.51, 9.79], [1.31, 13.88, 10.62], [13.04, 10.6, 11.16], [1.07, 0.83, 7.22], [0.32, 13.53, 4.1], [3.7, 6.72, 8.39], [6.84, 11.93, 11.0], [12.62, 5.75, 1.91], [7.54, 0.08, 3.39], [3.88, 3.04, 1.31], [7.31, 2.04, 6.47], [5.59, 8.15, 11.26], [7.77, 12.27, 6.82], [4.46, 5.05, 4.61], [9.65, 0.66, 2.06], [7.25, 9.32, 13.94], [1.9, 3.0, 7.48], [3.86, 2.35, 10.6], [8.96, 10.51, 1.01], [1.53, 2.07, 11.12], [8.41, 0.85, 9.65], [0.34, 1.46, 0.35], [10.44, 8.98, 6.26], [3.17, 14.04, 0.13], [5.87, 5.95, 0.5], [11.42, 1.94, 3.24], [2.28, 10.36, 2.12], [13.5, 9.61, 3.7], [12.99, 11.98, 7.37], [11.36, 13.7, 7.37], [10.8, 1.64, 12.79], [0.64, 6.44, 5.71], [7.41, 9.92, 4.09], [10.7, 6.17, 8.43], [8.67, 4.6, 11.35], [4.68, 1.49, 5.66], [10.68, 12.32, 4.06]]}}, "density": {"method": "The volume that VASP's r²SCAN+rVV10 gave after the learned potential's quench.", "known_error": "It was about 4% under the measured density in 32 chalcogenide glasses and films.", "g_per_cm3": 4.57}, "thermal_conductivity": {"method": "Calculated by the harmonic theory of Allen and Feldman, in r²SCAN+rVV10 without spin, by our plane-wave PAW DFT code. That relaxed the cell's atoms again at its volume, to 0.003 eV/Å, and found its force constants by perturbation theory, at 420 eV and Γ. They were interpolated to 4×4×4 wavevectors. The long-ranged forces of the Born charges are left out in this cell, where the filled and empty levels at that k-point, which may be a defect's, lie within 0.5 eV, and the levels there are smeared by 0.05 eV. A mode's diffusivity sums its couplings to the others by the heat flux, and we gave that sum's delta function a Gaussian's standard deviation of 0.41 meV, which is four spacings of the lower half of the modes. The modes have Bose–Einstein statistics, and the structure is frozen at every temperature. Anharmonicity, the long free paths of sound waves, any electrons' heat and a film's interfaces are left out.", "known_error": "It usually reads low, and it failed its check on changes. For about 35 chalcogenide glasses and films at room temperature, it gave a median of about 0.75 of the measured value, and 0.6 to 1.15 for eight in ten. Most bulk selenides read about 0.7, as did Ge₂Sb₂Te₅, the best-measured film, while one laboratory's films and two Te-rich glasses mostly read high. It followed the changes among bulk Ge–Ga–Se glasses, but among like tellurides it did worse than assuming none. Other temperatures are unchecked, and many such glasses soften or crystallise below 600 K.", "at_300_k_w_per_m_k": 0.169, "along_x_y_and_z_at_300_k_w_per_m_k": [0.176, 0.182, 0.149], "by_temperature_w_per_m_k": {"100 K": 0.151, "150 K": 0.161, "200 K": 0.166, "250 K": 0.168, "300 K": 0.169, "400 K": 0.171, "500 K": 0.171, "600 K": 0.172}}, "run_times": ["r²SCAN+rVV10 relaxation, perturbation theory and Allen–Feldman sums in our DFT code (100 atoms): 3,283 s on 16 vCPUs (AMD EPYC)."]}